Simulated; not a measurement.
{"formula": "C9H7CrNO3", "space_group": "P-1", "property": "effective masses", "method": {"name": "r²SCAN+rVV10 without spin–orbit coupling or phonons, as the bare bands' conductivity masses, averaged over each edge's carriers at 300 K", "program": "The DFT code and BoltzTraP2 26.3.1"}, "notes": ["A carrier's mass is the harmonic mean over directions.", "The distance to the next band is the least at one k-point, among the states within 0.1 eV of the edge.", "A density-of-states mass gives the effective density of states at 300 K, and can lie under the conductivity mass where a band isn't parabolic.", "Values are capped at 50 mₑ. A heavier mass is only rough, and the interpolation's noise can make it far too light.", "Coordinates of k are in the reciprocal axes of the conventional cell.", "The remaining notes are on the crystal's structure and ground state.", "In a crystal of molecules, the gap in r²SCAN+rVV10 was typically 35 to 45% narrower than by G₀W₀ in our tests."], "caution": "Some of these results are doubtful; see the notes after them.", "structure": {"cell": {"a": 6.914, "b": 7.149, "c": 9.278, "alpha": 82.63, "beta": 84.5, "gamma": 70.52}, "sites": [["N", "2i", 0.0516, 0.2595, 0.2802], ["H", "2i", 0.0273, 0.3428, 0.1832], ["H", "2i", 0.0563, 0.3287, 0.3673], ["H", "2i", 0.1276, 0.0499, 0.0522], ["H", "2i", 0.2131, 0.0124, 0.5101], ["H", "2i", 0.2492, 0.6811, 0.0651], ["H", "2i", 0.3343, 0.6463, 0.5228], ["H", "2i", 0.3448, 0.474, 0.3008], ["Cr", "2i", 0.4803, 0.8324, 0.2489], ["C", "2i", 0.1388, 0.0604, 0.2837], ["C", "2i", 0.1655, 0.9617, 0.1557], ["C", "2i", 0.2146, 0.9413, 0.4139], ["C", "2i", 0.2337, 0.7524, 0.1636], ["C", "2i", 0.2838, 0.7318, 0.4203], ["C", "2i", 0.2886, 0.6348, 0.2967], ["C", "2i", 0.3071, 0.2764, 0.6374], ["C", "2i", 0.344, 0.2926, 0.8918], ["C", "2i", 0.4369, 0.949, 0.7919], ["O", "2i", 0.1633, 0.3489, 0.5678], ["O", "2i", 0.2224, 0.3818, 0.9756], ["O", "2i", 0.3807, 0.8113, 0.8142]], "relaxed_in": "r²SCAN+rVV10", "starting_structure": "a measured one from the Crystallography Open Database"}, "values": {"electron_mass_mₑ": 7.6, "electron_masses_by_direction_mₑ": {"at 21° from [10−1]": 3.5, "at 4° from [101]": 10, "normal to the ac plane": "over 50"}, "electron_density_of_states_mass_mₑ": 8.6, "effective_density_of_conduction_states_at_300_K_per_cm3": 6.3e+20, "conduction_bottom_at": "zone-boundary point k = (0.5, 0, 0)", "distance_to_the_next_conduction_band_eV": 0.14, "hole_mass_mₑ": 39, "hole_masses_by_direction_mₑ": {"along [10−1]": 16, "at 21° from [1−10]": "over 50", "at 11° from [111]": "over 50"}, "hole_density_of_states_mass_mₑ": 19, "effective_density_of_valence_states_at_300_K_per_cm3": 2.1e+21, "valence_top_at": "zone-boundary point k = (0.5, 0, 0.5)", "distance_to_the_next_valence_band_eV": 0.04}, "ground_state": {"method": "r²SCAN+rVV10", "program": "dft", "energy_above_hull_meV_per_atom": 322, "magnetic_order": "none"}, "notes_on_the_results": {"notes": ["Electrons, whose edge lies at the zone-boundary point k = (0.5, 0, 0): 3.48 mₑ at 21° from [10−1], 10.0 at 4° from [101] and 150 normal to the ac plane, with a harmonic mean of 7.62. Their density-of-states mass, with all bands and valleys, is 8.58 mₑ. At the edge's own wavevector, the next band lies 0.42 eV higher. Among the states within 0.1 eV of the edge, that vertical distance falls to about 0.14 eV.", "Holes, whose edge lies at the zone-boundary point k = (0.5, 0, 0.5): 16.1 mₑ along [10−1], 100 at 21° from [1−10] and 230 at 11° from [111], with a harmonic mean of 39.4. Their density-of-states mass, with all bands and valleys, is 19.3 mₑ. At the edge's own wavevector, the next band lies 0.10 eV lower. Among the states within 0.1 eV of the edge, that vertical distance falls to about 0.04 eV.", "HSE06 puts the conduction bottom at zone-boundary point k = (0.5, 0.5, 0), so the electrons' masses may differ from these.", "HSE06 puts the valence top at zone-boundary point k = (0, 0.5, 0), so the holes' masses may differ from these.", "The remaining notes are on the crystal's structure and ground state.", "Its volume ends 6% smaller than in the measured structure from which it began. The calculation leaves out thermal and zero-point expansion."], "on_the_method": {"known_error": "We have no test on crystals of molecules or on bands as narrow as its electrons' and holes', whose masses depend strongly on the functional, and whose real carriers often hop as small polarons."}}, "run_times": {"this_property": ["r²SCAN+rVV10 single point with band energies, 5 runs (42 atoms, 24 k-points): from 7 s (bands at 1 k-point) to 35 s (bands at 320 k-points) on 16 vCPUs, summing to 1.9 min.", "BoltzTraP2, band interpolation and Boltzmann transport (42 atoms, 10 bands, 329 irreducible k-points): 6 s on 4 vCPUs (AMD EPYC).", "Together these used 31 vCPU-minutes."]}}